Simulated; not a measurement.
{"formula": "Nb2Mo4Ge3C3", "space_group": "C2/c", "property": "electric field gradients and quadrupole couplings", "method": {"name": "r²SCAN", "program": "dft", "known_error": "In our tests on 74 crystals, 83 quadrupole couplings of various elements lay typically 10% from the measured ones, and within 25% four times in five, though small ones can be far off."}, "notes": ["The gradients are for atoms at rest. Vzz is the tensor's principal value of largest size. A coupling is the size of eQVzz/h, for the isotope's tabulated quadrupole moment Q (Stone, IAEA, INDC(NDS)-0833, 2021). A site's number counts its element's sites in the structure's order."], "structure": {"cell": {"a": 9.531, "b": 5.513, "c": 12.815, "beta": 104.39}, "sites": [["Nb", "8f", 0.0521, 0.0844, 0.9017], ["Mo", "8f", 0.1129, 0.4202, 0.0876], ["Mo", "8f", 0.2193, 0.415, 0.4127], ["Ge", "4e", 0, 0.5618, 0.25], ["Ge", "8f", 0.1773, 0.0945, 0.2492], ["C", "4c", 0.25, 0.25, 0], ["C", "8f", 0.0809, 0.2438, 0.5]], "relaxed_in": "r²SCAN", "starting_structure": "a calculated one from the Open Quantum Materials Database"}, "values": {"sites": {"Nb": {"Vzz_1e21_V_per_m2": -0.52, "asymmetry": 0.45, "Vzz_axis": "at 60° to its shortest bond (to C)", "isotope": "93Nb", "quadrupole_coupling_size_MHz": 4.02, "highest_NQR_line_MHz": 0.658}, "Mo1": {"Vzz_1e21_V_per_m2": 0.58, "asymmetry": 0.58, "isotope": "95Mo", "quadrupole_coupling_size_MHz": 0.31, "highest_NQR_line_MHz": 0.088}, "Mo2": {"Vzz_1e21_V_per_m2": -0.5, "asymmetry": 0.64, "isotope": "95Mo", "quadrupole_coupling_size_MHz": 0.264, "highest_NQR_line_MHz": 0.074}, "Ge1": {"Vzz_1e21_V_per_m2": -14.2, "asymmetry": 0.27, "isotope": "73Ge", "quadrupole_coupling_size_MHz": 67.1, "highest_NQR_line_MHz": 11.1}, "Ge2": {"Vzz_1e21_V_per_m2": -14.3, "asymmetry": 0.24, "isotope": "73Ge", "quadrupole_coupling_size_MHz": 67.9, "highest_NQR_line_MHz": 11.3}, "C1": {"Vzz_1e21_V_per_m2": 0.29, "asymmetry": 0.53}, "C2": {"Vzz_1e21_V_per_m2": 0.32, "asymmetry": 0.1}}}, "ground_state": {"method": "r²SCAN", "program": "dft", "energy_above_hull_meV_per_atom": 64, "magnetic_order": "none"}, "notes_on_the_results": {"notes": ["By Löwdin's projections, Nb's d orbitals hold 4.18 electrons, and dxy + dx²−y² − (dxz + dyz)/2 − dz² is −0.05, with z along the axis of Vzz. These counts move charge from anions to cations, so they compare only between sites with like neighbours, and to about 0.03 electron. A positive imbalance makes Vzz more positive, but uneven p orbitals, which aren't counted, often outweigh it.", "At Mo1, Mo2, Ge1, Ge2, C1 and C2, a coarser mesh of k-points may change the gradient by up to a quarter, or by 0.04 × 10²¹ V/m² where it is small."]}, "run_times": {"this_property": ["r²SCAN single point with electric field gradients, 2 runs (24 atoms): 32 s (288 k-points) and 86 s (676 k-points) on 16 vCPUs (Intel Xeon).", "r²SCAN single point (24 atoms, 288 k-points): 70 s on 16 vCPUs (Intel Xeon).", "Together these used 50 vCPU-minutes."]}}